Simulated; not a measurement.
{"formula": "Cs6AgI5", "space_group": "C2/m", "property": "relaxed structure and formation energy", "method": {"name": "r²SCAN+rVV10", "program": "our DFT code"}, "notes": ["A learned potential took the relaxation's first steps, and DFT finished it. No distortion of lower symmetry was looked for, except any that an order of spins or orbitals brings, so the crystal may be unstable against one.", "The values with spin–orbit coupling rest on a further run, with no atom moved. All the others leave it out. In our tests on six compounds, our DFT code and VASP differed by 0.01 eV per atom on average in the coupling's effect on the formation energy.", "The hull is built from a list of measured and predicted phases of these elements, in the same method. Most of those were relaxed by a learned potential and then loosely by DFT, which in a few left the potential's cell as it was.", "In our tests the cohesive energies of 22 transition metals missed by 0.4 eV per atom on average, and a compound carries its elements' errors in proportion.", "A label such as Cs1 counts that element's sites, in the structure's order.", "The formation energy is relative to bcc Cs, fcc Ag and solid I₂.", "Our list of phases has no other structure of this formula, so none was compared.", "r²SCAN+rVV10 puts Cu's and Ag's filled d levels too high, so such a compound's gap is typically 1 to 2 eV too narrow, and can close."], "values": {"formation_energy_eV_per_atom": -1.425, "energy_above_hull_meV_per_atom": 77, "cohesive_energy_eV_per_atom": 2.68, "band_gap_eV": 2.84, "gap_is_direct": false, "least_direct_gap_eV": 2.85, "density_g_per_cm3": 3.81, "volume_Å3_per_atom": 55.9, "magnetic_order": "none", "formation_energy_with_spin_orbit_eV_per_atom": -1.414, "band_gap_with_spin_orbit_eV": 2.83, "least_direct_gap_with_spin_orbit_eV": 2.84, "dimensions_of_bonding": 3, "is_polar": false, "nearest_neighbours_Å": {"Cs–Ag": 3.78, "Cs–I": 3.82}, "neighbours": {"Cs1": "1 Ag at 3.79 Å and 5 I (4 at 3.83 and 1 at 3.86 Å)", "Cs2": "1 Ag at 3.78 Å and 5 I (2 at 3.82, 2 at 3.83 and 1 at 3.84 Å)", "Ag": "6 Cs (4 at 3.78 and 2 at 3.79 Å) [octahedron]", "I1": "6 Cs (4 at 3.82 and 2 at 3.86 Å)", "I2": "6 Cs at 3.83 Å", "I3": "6 Cs (2 at 3.82, 2 at 3.83 and 2 at 3.84 Å)"}, "lowest_mixture_of_other_formulas": [{"formula": "CsI", "space_group": "Pm-3m", "share_of_atoms": 0.833, "formation_energy_eV_per_atom": -1.802, "structure_is_from": "the Materials Project"}, {"formula": "Ag", "share_of_atoms": 0.083}, {"formula": "Cs", "share_of_atoms": 0.083}], "energy_above_that_mixture_meV_per_atom": 77}, "structure": {"cell": {"a": 9.366, "b": 16.222, "c": 9.366, "beta": 109.5}, "sites": [["Cs", "4i", 0.2464, 0, 0.751], ["Cs", "8j", 0.2471, 0.1648, 0.2474], ["Ag", "2a", 0, 0, 0], ["I", "2d", 0, 0.5, 0.5], ["I", "4g", 0, 0.3338, 0], ["I", "4h", 0, 0.1685, 0.5]], "relaxed_in": "r²SCAN+rVV10", "before_relaxation": {"source": "a calculated one from the Alexandria database", "space_group": "C2/m", "cell": {"a": 9.571, "b": 16.677, "c": 9.615, "beta": 109.62}, "sites": [["Cs", "4i", 0.2494, 0, 0.7508], ["Cs", "8j", 0.2496, 0.1662, 0.2496], ["Ag", "2a", 0, 0, 0], ["I", "2d", 0, 0.5, 0.5], ["I", "4g", 0, 0.3332, 0], ["I", "4h", 0, 0.1667, 0.5]]}}, "notes_on_the_results": {"notes": ["The relaxed crystal is itself among the listed phases, one from Alexandria.", "No moments survive from a start with parallel spins.", "The band gap is indirect, from a point near k = (0.38, 1, −0.18) to the zone-boundary point k = (0, 0, 0.5). The least direct gap lies at the zone-boundary point k = (0, 0, 0.5). Here k is in the reciprocal axes of the conventional cell."], "on_the_method": {"known_error": "On compounds with a large volume per atom in our tests, it missed measured formation enthalpies by 0.06 eV per atom and volumes by 1.7% on average. Its competing phases and elements may have used any of our builds. Put on one zero, their energies agreed within 0.13 meV per atom in nine of ten, but about one magnetic run in fifty ended in another state."}}, "run_times": {"relaxation_and_ground_state": ["The learned potential PET-MAD, first guess at the structure, which DFT may not use (12 atoms): 9 s on 4 vCPUs (AMD EPYC).", "Our DFT code, r²SCAN+rVV10 single point (12 atoms, 20 k-points, spin-polarised): 16 s on 16 vCPUs (Intel Xeon).", "Our DFT code, r²SCAN+rVV10 single point (12 atoms, 12 k-points): 19 s on 4 vCPUs (Intel Xeon).", "Our DFT code, r²SCAN+rVV10 relaxation, 2 runs (12 atoms): 13 s (4×4×4 k-mesh, 2 steps) and 31 s (20 k-points, 5 steps) on 16 vCPUs (Intel Xeon).", "Our DFT code, r²SCAN+rVV10 single point with band energies, 2 runs (12 atoms, 20 k-points): 21 s (bands at 34 k-points) and 27 s (bands at 59 k-points) on 16 vCPUs (Intel Xeon).", "Our DFT code, r²SCAN+rVV10 single point with band energies (12 atoms, 20 k-points, bands at 10 k-points): 30 s on 4 vCPUs (Intel Xeon).", "Our DFT code, r²SCAN+rVV10+SOC single point with band energies (12 atoms, 12 k-points, bands at 10 k-points): 28 s on 16 vCPUs (Intel Xeon).", "Together these used 40 vCPU-minutes."]}}